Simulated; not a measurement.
{"formula": "MgCoSi3", "space_group": "Cmmm", "property": "orbital make-up of the electronic states", "method": {"name": "r²SCAN, with Löwdin's projections of the states", "program": "our DFT code", "known_error": "In our tests on 61 crystals, our DFT code and VASP agreed within 0.05 eV on a centre and 1 point on a share nine times in ten, but another choice of orbitals often changes a share by 10 to 60% of itself, and typically moves a centre by 0.1 eV, or by 0.3 for an early metal's d and 0.7 for a metal's p."}, "notes": ["Our DFT code projects the states on free atoms' orbitals, made orthogonal by Löwdin's method, and our own script averages over energy, so counts and shares are approximate.", "A shell's centre is the mean energy of the middle 80% of its filled states, over all its element's atoms, and its marks are the means around their 10% and 90% points. Its count includes its share of the bonds, so a formally empty shell has one too.", "Energies are from the Fermi level, and states are counted down to −12 eV, or −17 for Si 3p. A shell may have gaps between its marks, so its centre is a mean and needn't be a level. Weight in a distant band can pull a mark far out, and the centre too.", "Densities of states are of both spins, and are converged to about 5%, except beside narrow peaks and in dips. Those at the Fermi level are averaged over about 0.1 eV, so beside a steep edge they take in its tail.", "The rest of the states lies in shells that aren't named, such as most elements' outer s, or in no orbital, as between the atoms. Most metals' empty p shells aren't projected on, so their neighbours' counts and shares take in part of that weight.", "The remaining notes are on the crystal's structure and ground state.", "r²SCAN puts the magnetic metals Cr, Fe and Co too low in energy beside many of their compounds, so one that has been made can seem unstable, most of all where that element is among its competing phases."], "values": {"filled_shells": {"Co 3d": {"electrons_per_atom": 8.2, "centre_eV": -2.24, "lower_mark_eV": -4.1, "upper_mark_eV": -0.7}, "Si 3p": {"electrons_per_atom": 3.0, "centre_eV": -4.07, "lower_mark_eV": -8.7, "upper_mark_eV": -1.0}}, "states_at_the_fermi_level_per_eV_per_atom": 0.38, "mean_states_per_eV_per_atom_in_ranges_from_the_fermi_level": {"−1.5 to 0 eV": 0.52, "−0.3 to 0 eV": 0.45, "0 to 0.3 eV": 0.33, "0 to 1.5 eV": 0.26}, "shares_at_the_fermi_level_percent": {"Si 3p": 45, "Co 3d": 41, "the rest": 14}, "states_at_the_fermi_level_per_eV_per_atom_of_its_element": {"Co 3d": 0.77, "Si 3p": 0.28}}, "structure": {"cell": {"a": 3.737, "b": 21.125, "c": 3.834}, "sites": [["Mg", "4i", 0, 0.1626, 0], ["Co", "4j", 0, 0.3882, 0.5], ["Si", "4i", 0, 0.4443, 0], ["Si", "4j", 0, 0.0556, 0.5], ["Si", "4j", 0, 0.2834, 0.5]], "relaxed_in": "r²SCAN", "starting_structure": "a calculated one from the Alexandria database"}, "ground_state": {"method": "r²SCAN", "program": "our DFT code", "energy_above_hull_meV_per_atom": 138, "magnetic_order": "none"}, "notes_on_the_results": {"notes": ["Within 1.5 eV of the Fermi level the density of states, per eV and atom and averaged over about 0.1 eV, is highest (0.64) at the lower end of that range. Within 1.5 eV of the Fermi level it is lowest (0.21) at +1.40 eV."]}, "run_times": {"this_property": ["Our DFT code, r²SCAN single point with density of states (10 atoms, 900 k-points, 5,508-point k-mesh for the density of states): 34 s on 16 vCPUs (AMD EPYC)."]}}